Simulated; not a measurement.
{"formula": "Pd3AuIn", "space_group": "Cmcm", "property": "electric field gradients and quadrupole couplings", "method": {"name": "r²SCAN", "program": "our DFT code", "known_error": "These runs use's own PAW data, which differ from the ground state's."}, "notes": ["The gradients are for atoms at rest. Vzz is the tensor's principal value of largest size. A coupling is the size of eQVzz/h, for the isotope's tabulated quadrupole moment Q (Stone, IAEA, INDC(NDS)-0833, 2021). A site's number counts its element's sites in the structure's order.", "Spin–orbit coupling is left out, which can move the gradients at and beside Au and In. In our tests it moved some heavy elements' by next to nothing, and Bi's in Bi₂Se₃ by over half."], "caution": "Some of these results are doubtful; see the notes after them.", "structure": {"cell": {"a": 4.613, "b": 12.71, "c": 5.716}, "sites": [["Pd", "4c", 0, 0.0003, 0.25], ["Pd", "8f", 0, 0.1874, 0.5032], ["Au", "4c", 0, 0.3802, 0.25], ["In", "4c", 0, 0.6184, 0.25]], "relaxed_in": "r²SCAN", "starting_structure": "a calculated one from the Alexandria database"}, "values": {"sites": {"Pd1": {"Vzz_1e21_V_per_m2": -3.31, "asymmetry": 0.95, "isotope": "105Pd", "quadrupole_coupling_size_MHz": 52.8, "highest_NQR_line_MHz": 14.1}, "Pd2": {"Vzz_1e21_V_per_m2": -1.94, "asymmetry": 0.42, "isotope": "105Pd", "quadrupole_coupling_size_MHz": 31.0, "highest_NQR_line_MHz": 9.02}, "Au": {"Vzz_1e21_V_per_m2": -13.7, "asymmetry": 0.29, "Vzz_axis": "along a", "isotope": "197Au", "quadrupole_coupling_size_MHz": 182, "highest_NQR_line_MHz": 92.1}, "In": {"Vzz_1e21_V_per_m2": -7.38, "asymmetry": 0.1, "isotope": "115In", "quadrupole_coupling_size_MHz": 138, "highest_NQR_line_MHz": 22.9}}}, "ground_state": {"method": "r²SCAN", "program": "our DFT code", "energy_above_hull_meV_per_atom": 88, "magnetic_order": "none"}, "notes_on_the_results": {"notes": ["By Löwdin's projections in our DFT code, Au's d orbitals hold 9.70 electrons, and dxy + dx²−y² − (dxz + dyz)/2 − dz² is −0.01, with z along the axis of Vzz. These counts move charge from anions to cations, so they compare only between sites with like neighbours, and to about 0.03 electron. A positive imbalance makes Vzz more positive, but uneven p orbitals, which aren't counted, often outweigh it.", "The gradient at Pd1 and Pd2 is what is left of large parts that cancel. In our repeats of gradients over 0.3 × 10²¹ V/m² that passed our other checks, our DFT code's and VASP's sizes differed by over a quarter at 3 of 36 sites of Pd.", "The gradient at Au is less sure than the known error says. Those of linear gold(I) were 11 to 38% too small, and those of square-planar gold(III) up to 1.9 mm/s off, most of all where the measured one is near zero.", "At Pd1, Pd2 and In, a coarser mesh of k-points may change the gradient by up to a quarter, or by 0.04 × 10²¹ V/m² where it is small.", "Where the asymmetry is near 1, Vzz's sign and axis say little."]}, "run_times": {"this_property": ["Our DFT code, r²SCAN single point with electric field gradients (10 atoms, 2,352 k-points): 26 s on 16 vCPUs (Intel Xeon).", "Our DFT code, r²SCAN single point with electric field gradients on a coarser k-mesh as a check (10 atoms, 1,200 k-points): 93 s on 4 vCPUs (Intel Xeon).", "Our DFT code, r²SCAN single point (10 atoms, 576 k-points): 31 s on 4 vCPUs (AMD EPYC).", "Together these used 15 vCPU-minutes."]}}